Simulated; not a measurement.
{"formula": "Cs3RbMo2O8", "space_group": "P-3m1", "property": "band gap", "method": {"name": "HSE06, without phonons or spin–orbit coupling, but for the values that name the coupling", "program": "dft"}, "values": {"band_gap_eV": 6.1, "gap_type": "indirect", "valence_top_at": "K", "conduction_bottom_at": "M", "least_direct_gap_eV": 6.14, "least_direct_gap_at": "M", "band_gap_with_spin_orbit_eV": 6.09}, "structure": {"cell": {"a": 6.561, "c": 8.489}, "sites": [["Cs", "1a", 0, 0, 0], ["Cs", "2d", "1/3", "2/3", 0.3341], ["Rb", "1b", 0, 0, 0.5], ["Mo", "2d", "1/3", "2/3", 0.7903], ["O", "2d", "1/3", "2/3", 0.997], ["O", "6i", 0.1872, 0.8128, 0.7163]], "relaxed_in": "r²SCAN", "starting_structure": "a calculated one from the Alexandria database"}, "ground_state": {"method": "r²SCAN", "program": "dft", "energy_above_hull_meV_per_atom": 1, "band_gap_eV": 5.02, "magnetic_order": "none"}, "notes_on_the_results": {"notes": ["The gap with spin–orbit coupling is HSE06's, less the 0.01 eV that the coupling takes from the gap in r²SCAN on this structure."], "on_the_method": {"known_error": "In our tests on 35 oxides of early transition metals to which it gave over 4 eV, HSE06's gap was always wider than the measured one, mostly an edge of absorption, by 1.0 eV on average."}}, "run_times": {"this_property": ["HSE06 single point with band energies (14 atoms, 18 k-points, bands at 2 k-points): 12 s on 16 vCPUs (Intel Xeon).", "r²SCAN+SOC single point with band energies (14 atoms, 36 k-points, with a search for the band edges over many further k-points): 13 s on 16 vCPUs (Intel Xeon).", "Together these used 6.7 vCPU-minutes.", "Of these, the runs added for a study of the band edges with spin–orbit coupling (methods run: r²SCAN+SOC) used 3.5 vCPU-minutes.", "A calculation may also rest on runs that weren't added for it."]}}